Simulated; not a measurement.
{"formula": "CsKBaCdBi2", "space_group": "Pmc2_1", "property": "relaxed structure and formation energy", "method": {"name": "r²SCAN+rVV10", "program": "dft"}, "notes": ["The hull is built from a list of measured and predicted phases of these elements, in the same method. Most of those were relaxed by a learned potential and then loosely by DFT, which in a few left the potential's cell as it was.", "Without spin–orbit coupling, which lowers free atoms of Tl, Pb, Bi and Po, the cohesive energy is too high.", "A label such as Bi1 counts that element's sites, in the structure's order.", "Our list of phases has no other structure of this formula, so none was compared."], "caution": "Some of these results are doubtful; see the notes after them.", "structure": {"cell": {"a": 5.22, "b": 10.832, "c": 8.604}, "sites": [["Cs", "2a", 0, 0.1478, 0], ["K", "2b", 0.5, 0.1261, 0.3335], ["Ba", "2a", 0, 0.4629, 0.328], ["Cd", "2b", 0.5, 0.3369, 0.6774], ["Bi", "2a", 0, 0.2058, 0.5838], ["Bi", "2b", 0.5, 0.3935, 0.0439]], "relaxed_in": "r²SCAN+rVV10", "before_relaxation": {"source": "a calculated one from the Open Quantum Materials Database", "space_group": "Pmc2_1", "cell": {"a": 5.274, "b": 10.963, "c": 8.828}, "sites": [["Cs", "2a", 0, 0.1543, 0], ["K", "2b", 0.5, 0.1151, 0.337], ["Ba", "2a", 0, 0.4583, 0.3363], ["Cd", "2b", 0.5, 0.3341, 0.6782], ["Bi", "2a", 0, 0.1982, 0.5879], ["Bi", "2b", 0.5, 0.3958, 0.0492]]}}, "values": {"formation_energy_eV_per_atom": -0.676, "energy_above_hull_meV_per_atom": 28, "cohesive_energy_eV_per_atom": 2.4, "band_gap_eV": 0.0, "states_at_fermi_level_per_eV_per_atom": 0.008, "unenhanced_sommerfeld_coefficient_mJ_per_K2_per_mol_of_atoms": 0.019, "density_g_per_cm3": 5.73, "volume_Å3_per_atom": 40.54, "magnetic_order": "none", "formation_energy_with_spin_orbit_eV_per_atom": -0.672, "band_gap_with_spin_orbit_eV": 0.0, "states_at_fermi_level_with_spin_orbit_per_eV_per_atom": 0.012, "dimensions_of_bonding": 3, "is_polar": true, "nearest_neighbours_Å": {"Cd–Bi": 3.08, "K–Bi": 3.49, "Ba–Bi": 3.55, "Cs–Bi": 3.64}, "neighbours": {"Cs": "4 Bi (1 at 3.64, 2 at 3.75 and 1 at 3.90 Å), 4 K (2 at 3.89 and 2 at 4.20 Å), 2 Cd at 4.33 Å and 2 Ba at 4.43 and 4.47 Å", "K": "3 Bi (2 at 3.49 and 1 at 3.82 Å), 1 Cd at 3.74 Å and 4 Cs (2 at 3.89 and 2 at 4.20 Å)", "Ba": "6 Bi (5 at 3.55 to 3.65 and 1 at 4.16 Å), 4 Cd (2 at 3.63 and 2 at 4.21 Å), 2 Ba at 4.38 Å and 2 Cs at 4.43 and 4.47 Å", "Cd": "4 Bi (2 at 3.08, 1 at 3.14 and 1 at 3.21 Å), 4 Ba (2 at 3.63 and 2 at 4.21 Å), 1 K at 3.74 Å and 2 Cs at 4.33 Å", "Bi1": "2 Cd at 3.08 Å (116° apart), 2 K at 3.49 Å, 2 Ba at 3.55 and 4.16 Å and 2 Cs at 3.64 and 3.90 Å", "Bi2": "2 Cd at 3.14 and 3.21 Å (122° apart), 4 Ba (2 at 3.56 and 2 at 3.65 Å), 2 Cs at 3.75 Å and 1 K at 3.82 Å"}, "lowest_mixture_of_other_formulas": [{"formula": "K2BaCdBi2", "space_group": "Pmc2_1", "share_of_atoms": 0.4, "formation_energy_eV_per_atom": -0.712, "structure_is_from": "Alexandria"}, {"formula": "KBa2Cd2Bi3", "space_group": "Pnma", "share_of_atoms": 0.267, "formation_energy_eV_per_atom": -0.776, "structure_is_by_analogy": true}, {"formula": "Cs4CdBi2", "space_group": "R-3m", "share_of_atoms": 0.233, "formation_energy_eV_per_atom": -0.51, "structure_is_from": "OQMD"}, {"formula": "CsBaBi", "space_group": "Pnma", "share_of_atoms": 0.1, "formation_energy_eV_per_atom": -0.933, "structure_is_from": "OQMD"}], "energy_above_that_mixture_meV_per_atom": 28}, "notes_on_the_results": {"notes": ["DFT reaches this structure both by itself and after a learned potential has taken the relaxation's first steps. No distortion of lower symmetry was looked for, except any that an order of spins or orbitals brings, so the crystal may be unstable against one.", "The values with spin–orbit coupling rest on a further run, with no atom moved. All the others leave it out. The coupling's change in the states at the Fermi level is only rough, above all near a band's edge, since its tetrahedra aren't corrected for the bands' curvature. The states vary steeply with energy near the Fermi level, so their average can be far from the density at that level itself.", "The states at the Fermi level are averaged over about 0.1 eV. The mesh of k-points doesn't resolve so few, so they and the Sommerfeld coefficient are only rough.", "The formation energy is relative to bcc Cs, bcc K, bcc Ba, hcp Cd and rhombohedral Bi.", "No moments survive from a start with parallel spins.", "Any gap is under 0.05 eV, as the valence and conduction bands touch or nearly do.", "With spin–orbit coupling it has no gap, as the valence and conduction bands touch. Without it there is none, as they overlap by at least 0.02 eV.", "Its bands, in r²SCAN+rVV10, touch or overlap only slightly, and that functional can close a real gap."], "on_the_method": {"known_error": "On compounds with a large volume per atom in our tests, it missed measured formation enthalpies by 0.06 eV per atom and volumes by 1.7% on average. Its competing phases and elements may have used any of our builds. Put on one zero, their energies agreed within 0.13 meV per atom in nine of ten, but about one magnetic run in fifty ended in another state."}}, "run_times": {"relaxation_and_ground_state": ["The learned potential PET-MAD, first guess at the structure, which DFT may not use (12 atoms): 10 s on 4 vCPUs (AMD EPYC).", "r²SCAN+rVV10 single point, 3 runs (12 atoms): from 35 s (24 k-points, spin-polarised) to 59 s (72 k-points, light settings) on 4 vCPUs (Intel Xeon), summing to 2.2 min.", "r²SCAN+rVV10 single point (12 atoms, 72 k-points, spin-polarised, light settings): 9 s on 16 vCPUs (AMD EPYC).", "r²SCAN+rVV10 relaxation, 3 runs (12 atoms): from 15 s (45 k-points, 5 steps) to 33 s (200 k-points, 2 steps) on 16 vCPUs (Intel Xeon), summing to 81 s.", "r²SCAN+rVV10 single point with band energies, 3 runs (12 atoms, 96 k-points): from 19 s (bands at 16 k-points) to 41 s (bands at 120 k-points) on 16 vCPUs (Intel Xeon), summing to 81 s.", "r²SCAN+rVV10 single point with density of states (12 atoms, 54 k-points, 432-point k-mesh for the density of states): 51 s on 16 vCPUs (Intel Xeon).", "r²SCAN+rVV10+SOC single point with density of states (12 atoms, 54 k-points, 432-point k-mesh for the density of states): 4.1 min on 16 vCPUs (AMD EPYC).", "r²SCAN+rVV10+SOC single point with band energies, 2 runs (12 atoms, 54 k-points): 34 s (bands at 13 k-points) and 1.8 min (with a search for the band edges over many further k-points) on 16 vCPUs (Intel Xeon).", "Together these used 2.9 vCPU-hours."]}}